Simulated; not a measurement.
{"formula": "Ba2SmInSe5", "space_group": "Cmc2_1", "property": "relaxed structure and ground state", "method": {"name": "HSEsol", "program": "our DFT code", "in_general": "The crystal is relaxed with density functional theory in our DFT code, a plane-wave PAW code, using HSEsol, a hybrid of PBEsol with a quarter of exact exchange at short range, with spin. DFT starts from a learned potential's guess (PET-MAD or PET-OMat) where that lies near the starting structure, and from the starting structure too where the guess goes far. A few collinear magnetic orders are tried wherever a moment survives, and the relaxation keeps the starting symmetry unless such an order lowers it. All this is at 0 K, for perfectly ordered crystals, without zero-point energy, spin–orbit coupling, a Hubbard U or long-range dispersion forces. Here r²SCAN relaxes each crystal first and searches its magnetic orders. HSEsol then relaxes it again on a coarser k-mesh, and its energy is corrected to the usual mesh by the change that r²SCAN shows between the two. In HSE06, where we tested it, that leaves an error of about 2 meV per atom in an insulator, and up to 20 in a metal. Where both functionals give a crystal no moments and a gap of over 0.15 eV, and r²SCAN shows that the coarser mesh displaces its structure, that is corrected in the same way.", "caveats": ["Sm's empty 4f level may really lie below the conduction band, and narrow the gap.", "Holding 4f in the core can leave false steps in formation energy against La and Lu, which keep it in the valence. We haven't measured them in HSEsol. A frozen 4f shell overstates the lanthanides' contraction. In our r²SCAN tests against measured cells, insulators' volumes were typically 2% too large with Pr or Nd and 1 to 2% too small with Dy to Tm, against 0.5% too large with Y, La or Lu.", "HSEsol keeps HSE06's screening length, which HSE06's authors chose partly by its agreement with 13 solids' measured band gaps, and this crystal may have been among them.", "Our PAW files hold the 4f electrons of Sm in the core, as those of a trivalent ion, so its 4f moments and levels are left out unless a method treats that shell by name."]}, "notes": ["Sm is calculated as trivalent, with its 4f electrons held in the core, so their moment and levels are left out. Its PAW file is pslibrary's, regenerated by Quantum ESPRESSO 7.5's atomic code with an added f projector that was set by agreement with VASP."], "values": {"volume_Å3_per_atom": 29.49, "density_g_per_cm3": 5.85, "formation_energy_eV_per_atom": -1.874, "band_gap_eV": 1.94, "least_direct_gap_eV": 1.94, "magnetic_order_without_4f_moments": "none"}, "structure": {"cell": {"a": 4.269, "b": 18.792, "c": 13.236}, "sites": [["Ba", "4a", 0, 0.1164, 0], ["Ba", "4a", 0, 0.1309, 0.3669], ["Sm", "4a", 0, 0.2107, 0.6638], ["In", "4a", 0, 0.4481, 0.244], ["Se", "4a", 0, 0.0481, 0.6312], ["Se", "4a", 0, 0.2906, 0.0202], ["Se", "4a", 0, 0.3145, 0.3151], ["Se", "4a", 0, 0.3586, 0.681], ["Se", "4a", 0, 0.495, 0.9156]], "relaxed_in": "HSEsol", "starting_structure": "a measured one from the Crystallography Open Database", "before_relaxation": {"space_group": "Cmc2_1", "cell": {"a": 4.287, "b": 18.805, "c": 13.25}, "sites": [["Ba", "4a", 0, 0.1162, 0], ["Ba", "4a", 0, 0.1312, 0.3675], ["Sm", "4a", 0, 0.2108, 0.6642], ["In", "4a", 0, 0.4486, 0.2447], ["Se", "4a", 0, 0.0481, 0.6324], ["Se", "4a", 0, 0.291, 0.0208], ["Se", "4a", 0, 0.3143, 0.3153], ["Se", "4a", 0, 0.3588, 0.6814], ["Se", "4a", 0, 0.4948, 0.9163]]}}, "measured": ["Measured at 153 K: a = 4.287 Å, b = 18.805 Å and c = 13.250 Å (Yin et al., Inorganic Chemistry, 2012; COD 4329520). The relaxed volume is 0.6% smaller. In the measured cell, the relaxed fractional coordinates put every atom within 0.01 Å of its measured place."], "notes_on_the_results": {"notes": ["Relaxed Ba₂SmInSe₅: space group Cmc2_1, 18 atoms in the primitive cell, 29.49 Å³ per atom, 5.85 g/cm³", "Neighbours: Ba1 and Ba2 have 8 Se at 3.24 to 3.83 Å [more Se from 4.59 Å]. Sm has 6 Se at 2.79 to 3.09 Å [SmSe₆ octahedron, uneven bonds, angles 84 to 97°]. In has 4 Se (1 at 2.51, 2 at 2.61 and 1 at 2.68 Å) [InSe₄, with angles of 95, 103, 110 and 120°]. Se1 has 2 In at 2.61 Å (110° apart), 1 Sm at 3.09 Å and 2 Ba at 3.55 and 3.83 Å. Se2 has 2 Sm at 2.86 Å (97° apart) and 3 Ba at 3.29 Å. Se3 has 1 In at 2.68 Å, 2 Sm at 2.96 Å and 3 Ba (2 at 3.50 and 1 at 3.52 Å). Se4 has 1 Sm at 2.79 Å and 4 Ba (2 at 3.24 and 2 at 3.26 Å). Se5 has 1 In at 2.51 Å and 4 Ba (2 at 3.25 and 2 at 3.32 Å). The shortest Sm–In distance is 3.82 Å.", "Formation energy: −1.874 eV per atom, from bcc Ba (space group Im-3m), rhombohedral Sm (space group R-3m), tetragonal In (space group I4/mmm) and trigonal Se (space group P3_121).", "Holding 4f in the core can leave false steps in formation energy against La and Lu, which keep it in the valence. We haven't measured them in HSEsol. A frozen 4f shell overstates the lanthanides' contraction. In our r²SCAN tests against measured cells, insulators' volumes were typically 2% too large with Pr or Nd and 1 to 2% too small with Dy to Tm, against 0.5% too large with Y, La or Lu. Sm's empty 4f level may really lie below the conduction band, and narrow the gap.", "Magnetism: no moments. Sm's 4f moment is left out, since its 4f electrons are held in the core.", "r²SCAN had relaxed the crystal to 30.83 Å³ per atom.", "Band gap (HSEsol): 1.94 eV, direct, at Γ. On this structure r²SCAN's gap is 1.61 eV, and direct."]}, "run_times": {"this_calculation": ["The learned potential PET-OMat, first guess at the structure, which DFT may not use (18 atoms): 9 s on 4 vCPUs (AMD EPYC).", "Our DFT code, r²SCAN single point, 4 runs (18 atoms): from 24 s (10 k-points) to 81 s (80 k-points) on 4 vCPUs, summing to 3.1 min.", "Our DFT code, r²SCAN relaxation (18 atoms, 20 k-points, 7 steps): 15 s on 16 vCPUs (AMD EPYC).", "Our DFT code, HSEsol relaxation (18 atoms, 10 k-points, 7 steps): 16 min on 16 vCPUs (Intel Xeon).", "Our DFT code, r²SCAN single point with band energies (18 atoms, 20 k-points, bands at 48 k-points): 36 s on 16 vCPUs (Intel Xeon).", "Our DFT code, r²SCAN single point with band energies (18 atoms, 20 k-points, bands at 4 k-points): 31 s on 4 vCPUs (AMD EPYC).", "Our DFT code, HSEsol single point (18 atoms, 20 k-points): 2.1 min on 32 vCPUs (AMD EPYC).", "Together these used 5.8 vCPU-hours."]}}